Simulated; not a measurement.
{"formula": "La3BiO2", "space_group": "I4/mmm", "property": "band gap", "method": {"name": "HSE06, without phonons or spin–orbit coupling", "program": "dft", "known_error": "In our tests HSE06 closed several narrow gaps, of up to 0.3 eV, and an optical one of 0.75 eV. A zero can also be false where the real crystal has a lower symmetry."}, "notes": ["The calculation keeps the crystal's symmetry, so it could miss a gap that needs orbitals or charges to order, or atoms to pair."], "values": {"band_gap_eV": 0.0, "band_gap_with_spin_orbit_eV": null}, "structure": {"cell": {"a": 4.835, "c": 12.297}, "sites": [["La", "2a", 0, 0, 0], ["La", "4d", 0, 0.5, 0.25], ["Bi", "2b", 0, 0, 0.5], ["O", "4e", 0, 0, 0.1983]], "relaxed_in": "r²SCAN", "starting_structure": "a calculated one from the Alexandria database"}, "ground_state": {"method": "r²SCAN", "program": "dft", "energy_above_hull_meV_per_atom": 96, "band_gap_eV": 0.0, "band_gap_with_spin_orbit_eV": 0.0, "magnetic_order": "none"}, "notes_on_the_results": {"notes": ["HSE06 with spin–orbit coupling wasn't run, since so plain a metal would have no gap with it either."]}, "run_times": {"this_property": ["HSE06 single point with band energies (6 atoms, 147 k-points, bands at 8 k-points): 2.1 min on 16 vCPUs (AMD EPYC)."]}}